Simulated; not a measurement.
{"formula": "Li4RhSiO6", "space_group": "C2", "property": "magnetic ground state among collinear orders", "method": {"name": "r²SCAN", "program": "dft", "known_error": "On insulators without a U in our tests, it told rightly whether a magnet has a net moment or is an antiferromagnet in 124 of 135, missed measured ordered moments by 0.4 μB on average, and gave an order to 9 of 22 that really have none. Its competing phases and elements may have used any of our builds. Put on one zero, their energies agreed within 0.13 meV per atom in nine of ten, but about one magnetic run in fifty ended in another state."}, "notes": ["The moments are spins alone, and a site's is that within a sphere whose radius is about 0.4 of its atom's shortest bond. That holds only a third to three quarters of a 4d or 5d ion's spin.", "A label such as O1 counts that element's sites, in the structure's order."], "caution": "Some of these results are doubtful; see the notes after them.", "structure": {"cell": {"a": 4.986, "b": 8.512, "c": 4.993, "beta": 110.18}, "sites": [["Li", "2a", 0, 0, 0], ["Li", "2a", 0, 0.3207, 0], ["Li", "2a", 0, 0.6649, 0], ["Li", "2b", 0, 0.1678, 0.5], ["Rh", "2b", 0, 0.8346, 0.5], ["Si", "2b", 0, 0.496, 0.5], ["O", "4c", 0.2166, 0.6492, 0.7206], ["O", "4c", 0.2235, 0.4898, 0.2819], ["O", "4c", 0.2299, 0.3504, 0.7239]], "relaxed_in": "r²SCAN", "starting_structure": "a calculated one from the Open Quantum Materials Database"}, "values": {"magnetic_order": "ferromagnetic", "kind_of_order_is_decided_in_this_method": false, "net_moment_μB_per_formula_unit": 1.0, "magnetisation_T": 0.12, "site_moments_μB": {"Rh": 0.5, "O1": 0.03, "O2": 0.12}, "list_of_orders": [{"order": "parallel spins", "energy_meV_per_magnetic_atom": 0}, {"order": "spins opposed in none of the Rh–Rh pairs at 4.93 Å and half at 4.99 Å", "energy_meV_per_magnetic_atom": 0.3}, {"order": "spins opposed in half of the Rh–Rh pairs at 4.93 Å and half at 4.99 Å", "energy_meV_per_magnetic_atom": 4.0}, {"order": "spins opposed in half of the Rh–Rh pairs at 4.93 Å and all at 4.99 Å", "energy_meV_per_magnetic_atom": 4.4}, {"order": "spins opposed in all of the Rh–Rh pairs at 4.93 Å and none at 4.99 Å", "energy_meV_per_magnetic_atom": 7.5}]}, "ground_state": {"method": "r²SCAN", "program": "dft", "energy_above_hull_meV_per_atom": 47}, "notes_on_the_results": {"notes": ["By their coarse meshes of k-points, the list's energies can be several meV off.", "The magnetic order is undecided, since the lowest states are too close to rank with confidence. One of them has opposed spins and no net moment, and the values are for another.", "This is the lowest state found from seven collinear starts. The list's distances and energies, per Rh, are from rougher runs with fewer k-points, on the structure relaxed from parallel spins. With the full k-points, and relaxed only where that promised a gain, the best other state lies 0.3 meV per Rh higher. The gap depends on the order: in r²SCAN and on the same k-points, another state, with opposed spins and no net moment, has a gap of 0.27 eV. The list leaves out further states, from +7.6 up.", "Without a U, the gap in r²SCAN of a compound with moments on an open d shell can be several times too narrow.", "The ground state leaves out spin–orbit coupling, which is strong on Rh, and can change or remove the moments, and with them the order and any gap."]}}